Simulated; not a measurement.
{"formula": "La2Ag2O2SeS", "space_group": "P4mm", "property": "electric field gradients and quadrupole couplings", "method": {"name": "r²SCAN", "program": "dft", "known_error": "In our tests on 74 crystals, 83 quadrupole couplings of various elements lay typically 10% from the measured ones, and within 25% four times in five, though small ones can be far off."}, "notes": ["The gradients are for atoms at rest. Vzz is the tensor's principal value of largest size. A coupling is the size of eQVzz/h, for the isotope's tabulated quadrupole moment Q (Stone, IAEA, INDC(NDS)-0833, 2021). A site's number counts its element's sites in the structure's order.", "The remaining notes are on the crystal's structure and ground state.", "r²SCAN puts Cu's and Ag's filled d levels too high, so such a compound's gap is typically 0.6 to 1.1 eV too narrow, and can close."], "caution": "Some of these results are doubtful; see the notes after them.", "structure": {"cell": {"a": 4.099, "c": 9.262}, "sites": [["Ag", "2c", 0.5, 0, 0], ["La", "1a", 0, 0, 0.3545], ["La", "1b", 0.5, 0.5, 0.6179], ["O", "2c", 0.5, 0, 0.4868], ["Se", "1a", 0, 0, 0.7983], ["S", "1b", 0.5, 0.5, 0.1865]], "relaxed_in": "r²SCAN", "starting_structure": "a calculated one from the Open Quantum Materials Database"}, "values": {"sites": {"Ag": {"Vzz_1e21_V_per_m2": 1.55, "asymmetry": 0.94}, "La1": {"Vzz_1e21_V_per_m2": 10.5, "asymmetry": 0.0, "Vzz_axis": "along c", "isotope": "139La", "quadrupole_coupling_size_MHz": 52.2, "highest_NQR_line_MHz": 11.2}, "La2": {"Vzz_1e21_V_per_m2": 10.2, "asymmetry": 0.0, "Vzz_axis": "along c", "isotope": "139La", "quadrupole_coupling_size_MHz": 50.7, "highest_NQR_line_MHz": 10.9}, "O": {"Vzz_1e21_V_per_m2": 0.39, "asymmetry": 0.77, "isotope": "17O", "quadrupole_coupling_size_MHz": 0.244, "highest_NQR_line_MHz": 0.067}, "Se": {"Vzz_1e21_V_per_m2": 10.7, "asymmetry": 0.0}, "S": {"Vzz_1e21_V_per_m2": 2.66, "asymmetry": 0.0, "isotope": "33S", "quadrupole_coupling_size_MHz": 4.46, "highest_NQR_line_MHz": 2.23}}}, "ground_state": {"method": "r²SCAN", "program": "dft", "energy_above_hull_meV_per_atom": 1, "magnetic_order": "none"}, "notes_on_the_results": {"notes": ["Where the asymmetry is near 1, Vzz's sign and axis say little."]}, "run_times": {"this_property": ["r²SCAN single point with electric field gradients (8 atoms, 256 k-points): 13 s on 4 vCPUs (AMD EPYC)."]}}